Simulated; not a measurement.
{"kind": "a ferroelectric domain wall in a random alloy", "material": "Al₀.₆₆₇Mg₀.₁₆₇Si₀.₁₆₇N", "phase": "wurtzite (P6₃mc), whose non-polar parent has flat hexagonal layers. That phase is assumed, and needn't be the stable one, nor switch in practice", "condition": "on its own relaxed lattice", "wall": "180° wall on (10-10), the zigzag inversion boundary IDB*", "method": "Plane-wave PAW DFT at 0 K, with no applied field and no zero-point energy, in the DFT code, whose builds are named with the runs below. The main method is r²SCAN+rVV10, on whose forces the structures were relaxed. The periodic cell has 216 sites and two walls, and is 24 Å long. It holds one random arrangement (number 1), with the guests spread evenly over the planes, and its lattice is the single domain's, relaxed in the host's shape. The wall's energy is the mean of four walls, from two cells in which the domains have changed places, so that the alloy's local preference for either domain cancels. One wall was then put at four places, 2.7 Å apart, which climbing elastic bands join, with the wall held flat, so that all the rows of atoms in one plane reverse together. A wall that moves row by row meets lower barriers. The learned potential PET-MAD proposed starts and steps. It relaxed 6 shaken copies of each single domain, 11 of each place of the wall and several starting paths for each band, and DFT tried the lowest. A copy of a single domain in which a row had reversed wasn't counted, though in a rich alloy one can be lower. The values in r²SCAN, PBEsol, LDA and HSE06 are single points on the main method's structures, stretched as each one's lattice of the pure host is, which tend to agree better than separate relaxations would. In a rich alloy the pure host's stretch leaves the other methods under stress. The DFT code's energies are on a shifted 2×2×1 k-mesh, at a cutoff of 540 eV (510 in HSE06). Its search for lower electronic states was on for each of those points, which were closed shells, without spin.", "numerical_checks": "One arrangement in a small cell is only a sample. Along one series of AlScN the wall's energy strayed from a smooth trend by up to about 20%. Barriers hold only for the cell that is named, since in AlN eight lone defects' effects on one changed by 100% of their mean size, on average, in a cell of twice the area.", "series": ["The 180° wall on (10-10), the zigzag inversion boundary IDB*, in AlN alloyed with Mg and Si in the ratio 1:1, in arrangement 1, changing the share of its Al that is replaced", "The 180° wall on (10-10), the zigzag inversion boundary IDB*, in AlN with about 33% of its Al replaced, in arrangement 1, changing the guests"], "lab_check": "No measured barrier or binding energy was found, nor any directly measured wall energy, so those are unchecked. The main method met five of six marks on walls' structure and gap, which were set beforehand. At GaN's (10-10) wall one domain's Ga layers lie 7.5 pm along c from the other's N layers, against a measured 8 ± 1 (7% less), and the wall expands by 4.7 pm, against 0 ± 4, which is the miss (1.7% of the planes' spacing; Labat et al., doi:10.1021/acsnano.5b03857). That plane is lower than (11-20), as is seen. The gap there is unchanged within 0.4%, where luminescence suggests a fall of 0.55% (arXiv:1607.04036). That met its mark only barely, so small changes of a gap shouldn't be trusted. In GaN with 31% Sc, the steps between facing columns are 2% larger for the metals, and 15% smaller for N, than those imaged in a film that its authors modelled at that share (arXiv:2312.08645).", "wall_energy_mJ_per_m2": {"r²SCAN+rVV10": 223, "r²SCAN": 213, "PBEsol": 218, "LDA": 230, "HSE06": 214}, "mean_barrier_of_the_three_steps_in_both_directions_mJ_per_m2": {"r²SCAN+rVV10": 602, "r²SCAN": 602, "PBEsol": 547, "LDA": 571, "HSE06": 599}, "agreement": "The methods agree on the sign of the wall's energy, and span 7% of the largest value. The methods agree on the sign of the mean barrier to one step of the wall, and span 9% of the largest value.", "frame": "The wall lies in the xy plane, with the domain A above it and B below, and a step moves it upwards, so that B grows. From the non-polar parent, A's cations are shifted against its anions towards +x, and B's towards −x, and at a 90° wall both towards +z as well. A row is a line of atoms along x.", "steps": [{"band": 1, "cations_in_the_rows_that_reverse": {"Al": 8, "Mg": 2, "Si": 2}, "barrier_upwards_and_downwards_eV": {"r²SCAN+rVV10": [3.896, 3.615], "r²SCAN": [3.883, 3.609], "PBEsol": [3.55, 3.274], "LDA": [3.657, 3.377], "HSE06": [3.849, 3.571]}}, {"band": 2, "cations_in_the_rows_that_reverse": {"Al": 8, "Mg": 2, "Si": 2}, "barrier_upwards_and_downwards_eV": {"r²SCAN+rVV10": [3.92, 3.909], "r²SCAN": [3.925, 3.919], "PBEsol": [3.589, 3.571], "LDA": [3.698, 3.674], "HSE06": [3.907, 3.9]}}, {"band": 3, "cations_in_the_rows_that_reverse": {"Al": 8, "Mg": 2, "Si": 2}, "barrier_upwards_and_downwards_eV": {"r²SCAN+rVV10": [3.237, 2.439], "r²SCAN": [3.253, 2.457], "PBEsol": [2.97, 2.217], "LDA": [3.029, 2.264], "HSE06": [3.23, 2.428]}}], "in_r²SCAN+rVV10": {"lattice_Å": {"a": 3.114, "c": 4.987}, "shift_between_the_domains_as_a_share_of_the_pure_host's": 1.002, "wall's_area_in_the_cell_Å2": 93.2, "pure_host's_wall_energy_mJ_per_m2": 257, "bonds_and_charges": {"about": "An ion's neighbours are the counter-ions within 1.27 times the mean of its three shortest bonds.", "in_a_single_domain": {"Al": {"ions_by_number_of_neighbours": {"4": 72}, "shortest_mean_longest_bond_Å": [1.774, 1.895, 2.096], "least_and_most_Bader_charge": [2.49, 2.5]}, "N": {"least_and_most_Bader_charge": [-2.51, -2.4]}, "Mg": {"ions_by_number_of_neighbours": {"4": 18}, "shortest_mean_longest_bond_Å": [1.959, 2.029, 2.148], "least_and_most_Bader_charge": [1.69, 1.7]}, "Si": {"ions_by_number_of_neighbours": {"4": 18}, "shortest_mean_longest_bond_Å": [1.676, 1.782, 1.919], "least_and_most_Bader_charge": [3.1, 3.16]}}, "within_2.9_Å_of_the_walls": {"Al": {"ions_by_number_of_neighbours": {"4": 32}, "shortest_mean_longest_bond_Å": [1.77, 1.888, 2.045], "least_and_most_Bader_charge": [2.5, 2.51]}, "N": {"least_and_most_Bader_charge": [-2.51, -2.43]}, "Mg": {"ions_by_number_of_neighbours": {"4": 8}, "shortest_mean_longest_bond_Å": [1.954, 2.03, 2.196], "least_and_most_Bader_charge": [1.69, 1.7]}, "Si": {"ions_by_number_of_neighbours": {"4": 8}, "shortest_mean_longest_bond_Å": [1.676, 1.771, 1.867], "least_and_most_Bader_charge": [3.14, 3.17]}}}}, "gap_on_the_k-mesh,_which_misses_Γ,_in_a_single_domain_and_with_the_walls_eV": {"r²SCAN+rVV10": [4.09, 3.99], "HSE06": [4.91, 4.83]}, "structure_in_r²SCAN+rVV10": {"about": "The atoms within 2.9 Å of the plane where the domains were joined, in Å.", "cell": [[9.973, 0.0, 0.0], [0.0, 9.341, 0.0], [-0.036, 1.635, 24.278]], "atoms": ["Al -0.362 6.231 -1.773", "N 2.842 6.375 -1.749", "Al -0.259 -0.056 -1.825", "N 2.593 0.027 -1.734", "Al -0.332 3.134 -1.804", "N 2.748 2.909 -1.743", "Al 4.637 6.234 -1.815", "N 7.671 6.342 -1.777", "Mg 4.594 -0.001 -1.806", "N 7.671 -0.105 -1.899", "Al 4.631 3.082 -1.758", "N 7.741 3.067 -1.823", "Al 2.127 7.781 -0.894", "N 0.199 7.761 -0.851", "Si 2.088 1.497 -0.957", "N 0.306 1.542 -1.061", "Mg 2.141 4.692 -0.946", "N -0.053 4.686 -0.851", "Si 7.083 7.752 -0.969", "N 5.371 7.717 -0.920", "Al 7.133 1.557 -0.941", "N 5.308 1.598 -0.939", "Al 7.241 4.671 -0.922", "N 5.302 4.687 -1.003", "Al 0.311 7.805 0.995", "N 2.258 7.883 1.053", "Mg 0.226 1.580 0.956", "N 2.342 1.387 0.777", "Al 0.294 4.703 0.970", "N 2.109 4.839 1.010", "Al 5.255 7.789 0.929", "N 7.262 7.742 0.878", "Al 5.291 1.621 0.898", "N 7.282 1.544 0.941", "Al 5.259 4.710 0.902", "N 7.237 4.834 1.018", "Si 2.815 9.395 1.749", "N -0.329 9.239 1.890", "Mg 2.791 3.157 1.777", "N -0.306 3.242 1.907", "Al 2.797 6.232 1.857", "N -0.413 6.286 1.860", "Al 7.845 9.356 1.796", "N 4.643 9.348 1.805", "Al 7.812 3.151 1.855", "N 4.798 3.156 1.663", "Si 7.825 6.274 1.792", "N 4.703 6.289 1.818"]}, "run_times": ["r²SCAN+rVV10 relaxation of the unit cell, with starts or steps proposed by the learned potential PET-MAD, and its Berry phases (4 atoms): 26 s on 8 vCPUs (AMD EPYC).", "r²SCAN+rVV10 relaxations and elastic bands of a clean wall in the DFT code, with starts or steps proposed by the learned potential PET-MAD (36 atoms): 259 s on 8 vCPUs (AMD EPYC).", "r²SCAN+rVV10 single points, with a search for lower electronic states (36 atoms): 39 s on 8 vCPUs (AMD EPYC).", "r²SCAN+rVV10 relaxations of the alloy's two single domains, in the DFT code, with starts or steps proposed by the learned potential PET-MAD (216 atoms): 352 s on 16 vCPUs (Intel Xeon 6975P-C).", "r²SCAN+rVV10 relaxations of the alloy with the wall at one place, in the DFT code, with starts or steps proposed by the learned potential PET-MAD, 5 runs (216 atoms): 218 to 265 s each on 16 vCPUs (AMD EPYC, Intel Xeon).", "r²SCAN+rVV10 elastic bands of one step of the wall, in the DFT code, with starts or steps proposed by the learned potential PET-MAD, 3 runs (216 atoms): 3,809 to 4,652 s each on 16 vCPUs (Intel Xeon).", "r²SCAN+rVV10 single points, with a search for lower electronic states (216 atoms): 412 s on 16 vCPUs (AMD EPYC).", "r²SCAN relaxation of the unit cell, with starts or steps proposed by the learned potential PET-MAD, and its Berry phases (4 atoms): 22 s on 8 vCPUs (AMD EPYC).", "r²SCAN single points, with a search for lower electronic states (216 atoms): 447 s on 16 vCPUs (Intel Xeon).", "PBEsol relaxation of the unit cell, with starts or steps proposed by the learned potential PET-MAD, and its Berry phases (4 atoms): 20 s on 8 vCPUs (AMD EPYC).", "PBEsol single points, with a search for lower electronic states (216 atoms): 301 s on 16 vCPUs (AMD EPYC).", "LDA relaxation of the unit cell, with starts or steps proposed by the learned potential PET-MAD, and its Berry phases (4 atoms): 17 s on 8 vCPUs (AMD EPYC).", "LDA single points, with a search for lower electronic states (216 atoms): 290 s on 16 vCPUs (Intel Xeon).", "HSE06 relaxation of the unit cell, with starts or steps proposed by the learned potential PET-MAD (4 atoms): 19 s on 8 vCPUs (AMD EPYC).", "HSE06 single points, with a search for lower electronic states (216 atoms): 5,748 s on 16 vCPUs (AMD EPYC)."]}